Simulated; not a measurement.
{"what": "Modifying a surface, as before an etch: added Cl, on bare Cu(111)", "coverage": "3 Cl atoms in the cell, which is 4.6 per nm², or 1/4 for each (1×1) cell of the unreconstructed face", "series": "The coverage changes, through 1, 3, 4, 6, 9 and 12 in the cell.", "method": "Plane-wave PAW DFT in our DFT code, with a smooth cutoff centred on 570 eV, a shifted 4×4 mesh, a dipole correction, and Gaussian smearing of 0.2 eV, extrapolated to zero. Slabs and gases were relaxed in r²SCAN+rVV10. RPBE and rev-vdW-DF2 are single points on the r²SCAN+rVV10 structures and lattice, and of those only rev-vdW-DF2 has dispersion. The cell keeps the untreated lattice, so a modified layer can be strained. Energies have no zero-point, thermal or spin–orbit terms, and none is a barrier. Each slab's energy had a search for lower electronic states, spin-polarised ones included. Each gas is the lowest of a few shapes, in each functional's own lowest spin, which needn't be the measured ground state.", "starting_surface": "Cu₆₀, over 65.9 Å². The slab was cut from the bulk crystal, with 5 atomic layers. The lowest 2 are held at the bulk's places.", "search": "Basin hopping with short anneals, on the learned potentials PET-MAD-XS and PET-MAD-S (1.6), which have no spin, tried 9,078 structures, with the added atoms on the surface, in its bonds and beneath it. The lowest structures with other added elements were also tried here, first on a learned potential. The surface's own atoms could move, but none was added or lost. A structure didn't count if a molecule had come off, if two like added atoms had bonded, if one lay among the held atoms, or if it stood over 6 Å above the starting top. DFT calculated 11 of them and relaxed 5, with PET-MAD-S choosing the optimiser's steps. DFT ranked them without spin, apart from the few that had a search for lower states. The lowest in this cell needn't be the real surface's form, nor one that it can reach.", "known_errors": "This kind's check against measurements passed for structures, and missed for energies and levels. In r²SCAN+rVV10, 25 bond lengths of adatoms on metals, Si and Ge were off by a mean 1.3% (0.03 Å), and the commonest site was right in all 30 layers, though for I on Ni(100) the lowest structure was a rebuilt one, and not the measured overlayer. It overbound H, O, Cl and I on metals by a mean 12% of the bond to the free atom (0.41 eV in 14 cases, against a mark of 8%), and by 28% in the four with a halogen. On those 14, rev-vdW-DF2 erred by 12% and RPBE by 5%. They take the lowest calculated coverage, which can be below the measured one. In r²SCAN+rVV10, eight changes of a work function, ionisation energy or electron affinity were off by a mean 38% (0.51 eV, against a mark of 25%), and 11 of 12 measured signs were right. The largest error was 87% (2.6 eV), for O on diamond, where the search found a rebuilt layer that the real surface needn't have. Against nine measured enthalpies of reactions among main-group gases, the bare electronic energies were off by a mean 2% (0.16 eV) in r²SCAN+rVV10, 8% in RPBE, 5% in rev-vdW-DF2 and 2% in HSE06. Against four of tungsten's fluorides, which also lack spin–orbit coupling, r²SCAN+rVV10 overbound by a mean 7% (0.9 eV). Removal energies haven't been checked against measurements, and aren't etch rates. They can jump by several eV between coverages, with how well the hole heals. Of about 1,600 whose remaining atoms another calculation also reached, a fifth were over 10% lower with the rest in its lowest known form. RPBE's removal energies can be far below the others'. In one test each on Si, TiN and HfO₂, relaxing the slabs in RPBE at its own volume raised them by 1, 5 and 19% (up to 0.65 eV), which closed under a fifth of that difference. A second search, twice as hard and from another seed, ended over 0.05 eV a cell above or below the first in 3 of 78 plain overlayers, and in 33 of 76 rebuilt layers. Those 33 differed by a median 3% of the mean reaction energy (0.04 eV), and four by over 10%. On the same structures and one k-point, VASP differed from our DFT code by a mean 0.7% in both 173 reaction energies (0.01 eV) and 100 removal energies (0.03 eV).", "lowest_structure_in_r²SCAN+rVV10": "The added atoms lie on the surface, and break none of its back bonds.", "reaction_energies_eV (negative is downhill)": [{"reaction": "1/2 Cl₂(g) → Cl(surface)", "mean_from_the_starting_surface": {"r²SCAN+rVV10": -2.33, "RPBE": -1.49, "rev-vdW-DF2": -1.95}, "methods_on_its_sign": "they agree", "mean_from_1_to_3_in_the_cell": {"r²SCAN+rVV10": -2.35, "RPBE": -1.5, "rev-vdW-DF2": -1.97}}, {"reaction": "Cl(g) → Cl(surface)", "mean_from_the_starting_surface": {"r²SCAN+rVV10": -3.64, "RPBE": -2.78, "rev-vdW-DF2": -3.36}, "methods_on_its_sign": "they agree"}, {"reaction": "HCl(g) → Cl(surface) + 1/2 H₂(g)", "mean_from_the_starting_surface": {"r²SCAN+rVV10": -1.37, "RPBE": -0.58, "rev-vdW-DF2": -1.09}, "methods_on_its_sign": "they agree"}], "taking_off_an_atom": {"about": "The energy to take one atom of the surface into the gas, alone or with ligands from within 5 Å. PET-MAD-S ranked up to 12 unlike atoms that have enough within that reach, mostly with only their own and the nearest others, and DFT relaxed what the easiest of those left behind. That had no further search, so each value is an upper bound on its reaction's energy in this cell. A lone atom was taken from a modified site. Bonds and moves are net changes, since a like atom can drop into the hole. Only these products were tried.", "from_this_surface": [{"leaves_as": "Cu(g)", "its_unpaired_electrons_in_r²SCAN+rVV10": 1, "energy_eV": {"r²SCAN+rVV10": 4.63, "RPBE": 3.25, "rev-vdW-DF2": 3.97}, "methods_on_the_sign": "they agree", "bonds_cut": {"Cu–Cu": 9, "Cu–Cl": 1}, "atoms_tried": 2, "largest_move_of_the_rest_Å": 0.25}, {"leaves_as": "CuCl(g)", "its_unpaired_electrons_in_r²SCAN+rVV10": 0, "energy_eV": {"r²SCAN+rVV10": 4.59, "RPBE": 2.69, "rev-vdW-DF2": 3.8}, "methods_on_the_sign": "they agree", "bonds_cut": {"Cu–Cu": 9, "Cu–Cl": 2}, "its_ligands": "It had 1 of its 1 ligand already.", "atoms_tried": 3, "largest_move_of_the_rest_Å": 0.2}, {"leaves_as": "CuCl₂(g)", "its_unpaired_electrons_in_r²SCAN+rVV10": 1, "energy_eV": {"r²SCAN+rVV10": 5.19, "RPBE": 2.88, "rev-vdW-DF2": 4.35}, "methods_on_the_sign": "they agree", "bonds_cut": {"Cu–Cu": 9, "Cu–Cl": 5}, "its_ligands": "It had 1 of its 2 ligands, and took 1 from other atoms.", "atoms_tried": 3, "largest_move_of_the_rest_Å": 0.1, "with_the_rest_in_its_lowest_known_form": {"about": "Another calculation reached a lower structure of the remaining atoms, by taking Cu off the surface with added Cl (1 in the cell). Getting there from this one may take several hops, which weren't calculated.", "energy_eV": {"r²SCAN+rVV10": 5.0, "RPBE": 2.68, "rev-vdW-DF2": 4.16}}}], "from_the_starting_surface": [{"leaves_as": "Cu(g)", "its_unpaired_electrons_in_r²SCAN+rVV10": 1, "energy_eV": {"r²SCAN+rVV10": 5.08, "RPBE": 3.77, "rev-vdW-DF2": 4.41}, "methods_on_the_sign": "they agree", "bonds_cut": {"Cu–Cu": 9}, "atoms_tried": 1, "largest_move_of_the_rest_Å": 0.04}]}, "the_modified_layer": {"about": "All in r²SCAN+rVV10, as means over each group. For the surface's own atoms, two numbers are the values before and after the modification. Bonds are judged by distance. A back bond joins two of the starting surface's atoms, other than H and terminal groups, and counts as broken once it's 25% longer or another atom has gone into it. ICOHP (more negative for a stronger covalent bond, and not a bond energy) and the bond order ICOBI come from our DFT code's own, still provisional projection, and compare only between bonds of the same elements. Bader's charges are left out where their basins are in doubt. Löwdin's depend on the projection, and show only trends.", "added_atoms": [{"atoms": "3 Cl, bonded to 3 Cu, in an fcc hollow", "height_over_those_Å": 1.83, "Bader_charge_e": -0.53, "Löwdin_charge_e": -0.47, "Cl–Cu": {"length_Å": 2.358, "ICOHP_eV": -1.23, "ICOBI": 0.17}}], "lowest_and_highest_added_atom_over_the_starting_top_Å": [1.84, 1.84], "mean_distance_to_the_nearest_like_added_atom_Å": {"Cl": 4.36}, "the_surface's_atoms": [{"atoms": "9 Cu, bonded to 1 Cl of the added atoms", "rise_Å": 0.01, "Bader_charge_e": [-0.03, 0.15], "change_of_Löwdin_charge_e": 0.15, "back_bonds_an_atom": {"before": 9.0, "kept": 9.0}, "kept_back_bonds": {"to": "Cu", "length_Å": [2.513, 2.52], "ICOHP_eV": [-0.86, -0.8], "ICOBI": [0.123, 0.113]}}], "broken_back_bonds_in_the_cell": 0}, "levels_eV": {"work_function_before_and_after": {"r²SCAN+rVV10": [4.95, 5.23], "RPBE": [4.66, 4.99], "rev-vdW-DF2": [5.06, 5.33]}, "its_change": {"r²SCAN+rVV10": 0.29, "RPBE": 0.33, "rev-vdW-DF2": 0.27}}, "other_structures": {"others_that_r²SCAN+rVV10_relaxed_to_within_0.01_to_0.2_eV_a_cell": 3, "some_with_other_sites_or_bonds (which needn't be the next lowest)": [{"r²SCAN+rVV10_energy_above_this_one_eV_a_cell": 0.04, "added_atoms": "2 Cl bonded to 3 Cu, in an hcp hollow; 1 Cl bonded to 3 Cu, in an fcc hollow. Broken bonds of the surface's own: 0."}, {"r²SCAN+rVV10_energy_above_this_one_eV_a_cell": 0.3, "added_atoms": "3 Cl bonded to 3 Cu. Broken bonds of the surface's own: 12. New ones: 12."}]}, "structure": {"about": "Relaxed in r²SCAN+rVV10, in Cartesian Å, and without its 36 deepest atoms.", "cell": [[8.721, 0.0, 0.0], [-4.36, 7.553, 0.0], [0.0, 0.0, 28.0]], "added": ["Cl 2.18 6.29 12.04", "Cl 0.00 2.51 12.04", "Cl 4.36 2.52 12.04"], "others": ["Cu 3.69 6.29 10.23", "Cu -0.76 3.83 10.23", "Cu 3.60 1.20 10.22", "Cu 1.43 5.02 10.20", "Cu 7.99 1.23 10.20", "Cu 1.47 2.50 10.20", "Cu 5.79 0.00 10.20", "Cu 5.83 2.53 10.20", "Cu 3.63 3.79 10.20", "Cu -2.90 7.53 10.14", "Cu -2.90 5.05 10.14", "Cu -0.76 6.29 10.14", "Cu 7.27 0.01 8.18", "Cu 2.91 5.02 8.18", "Cu 7.25 2.51 8.18", "Cu 0.73 3.78 8.18", "Cu 2.89 2.51 8.18", "Cu 5.09 1.24 8.18", "Cu 5.06 6.29 8.15", "Cu -1.44 5.01 8.15", "Cu 2.92 0.02 8.15", "Cu 0.73 6.29 8.14", "Cu 0.72 1.26 8.14", "Cu 5.08 3.76 8.14"]}, "run_times": ["r²SCAN+rVV10 relaxation of the starting surface in our DFT code, with other functionals' single points (60 atoms): 831 s on 16 vCPUs (AMD EPYC).", "r²SCAN+rVV10 relaxations of a gas in our DFT code, with other functionals' single points, 7 runs (1 to 3 atoms): 29 to 643 s each on 8 vCPUs (AMD EPYC).", "relaxations with the treatment undone, on the learned potential PET-MAD-S (1.6): 25 s on 32 vCPUs (AMD EPYC).", "r²SCAN+rVV10 relaxations of the surfaces that products leave behind, in our DFT code, with other functionals' single points, 2 runs (59 to 62 atoms): 465 to 2,286 s each on 32 vCPUs (AMD EPYC).", "basin hopping on the learned potentials PET-MAD-XS and PET-MAD-S (1.6), 2 runs (63 atoms): 416 to 663 s each on 16 vCPUs (Intel Xeon).", "r²SCAN+rVV10 relaxations of a coverage's candidates in our DFT code, with other functionals' single points (63 atoms): 2,357 s on 32 vCPUs (AMD EPYC).", "relaxations with a learned potential, and not DFT (63 atoms): 1 s on one shared H100."]}